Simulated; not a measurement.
{"formula": "LiCoCl3", "space_group": "P2_1/m", "property": "altermagnetism and spin splitting", "method": {"name": "r²SCAN+U+rVV10 (U = 2.3 eV on Co)", "program": "dft", "known_error": "Its classing of a given order agreed with a second analysis for all 137 antiferromagnets in our tests, so it is as sure as the calculated order and structure."}, "notes": ["The remaining notes are on the crystal's structure and ground state.", "In our tests on five chlorides and bromides, the gap in r²SCAN with a U was up to 1.5 eV too narrow.", "r²SCAN+U+rVV10 can choose the wrong magnetic order, or give one to a crystal that really has none."], "caution": "The crystal's structure or ground state is in some doubt; see the notes after the results.", "structure": {"cell": {"a": 7.041, "b": 3.653, "c": 8.849, "beta": 100.72}, "sites": [["Li", "2e", 0.1817, 0.25, 0.1314], ["Co", "2e", 0.2949, 0.25, 0.6951], ["Cl", "2e", 0.068, 0.25, 0.8486], ["Cl", "2e", 0.5908, 0.25, 0.8446], ["Cl", "2e", 0.7467, 0.25, 0.4639]], "relaxed_in": "r²SCAN+U+rVV10 (U = 2.3 eV on Co)", "starting_structure": "a calculated one from the Alexandria database"}, "values": {"is_altermagnet": false, "largest_spin_moment_within_a_sphere_μB": 2.58}, "ground_state": {"method": "r²SCAN+U+rVV10", "program": "dft", "energy_above_hull_meV_per_atom": 62, "magnetic_order": "antiferromagnetic"}, "notes_on_the_results": {"notes": ["In the calculated order, spins are opposed in all of the Co–Co pairs at 3.65 Å and in half at 5.22 Å. The real crystal's pattern can be another.", "It isn't an altermagnet, since a translation takes one spin's atoms to the other's, which makes the two spins' bands the same at every k-point. None of the orders that were searched is one.", "The remaining notes are on the crystal's structure and ground state.", "The crystal's relaxation moved far from the starting structure."]}}